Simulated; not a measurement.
{"formula": "Cu7Al", "space_group": "Fm-3m", "property": "electron–phonon coupling and superconductivity", "method": {"name": "Harmonic phonons and their coupling to the electrons by linear response in r²SCAN, without spin–orbit coupling, and then the isotropic Eliashberg equations, with an assumed μ* of 0.13, the conventional value (arXiv:cond-mat/9604124), which we take at the phonons' root mean square energy", "program": "dft", "known_error": "In our tests on 39 superconductors it gave 0.3 to 5.5 times the measured transition temperature, and typically 1.3 times, on 20 its λ was typically 1.5 times the value inferred from experiment, and a few metals that hardly superconduct, or don't, got transitions of up to 12 K."}, "notes": ["The mesh of phonons stands for a supercell 13 Å wide. The electrons' smearing of 0.4 eV, with which the phonons were calculated, can hide a weak charge-density wave. For the sums over the Fermi surface, the phonons and their coupling were interpolated onto a much denser mesh.", "A transition temperature of zero means that none was found down to 0.1 K."], "caution": "Some of these results are doubtful; see the notes after them.", "values": {"electron_phonon_coupling_lambda": 0.18, "lambda_by_the_element_that_moves": {"Cu": 0.16, "Al": 0.02}, "three_lowest_branches_share_of_lambda_percent": 22, "most_strongly_coupled_share_of_the_zone_that_gives_half_of_lambda_percent": 45, "superconducting_temperature_K": 0.0, "superconducting_temperature_at_other_mu_star_K": {"0.10": 0, "0.16": 0}, "superconducting_temperature_anisotropic_K": 0.0, "sommerfeld_coefficient_with_phonon_enhancement_mJ_per_K2_per_mol_of_formula_units": 6.1, "states_of_both_spins_at_fermi_level_per_eV_per_atom": 0.27, "plasma_energy_eV": 7.9, "root_mean_square_fermi_speed_1e6_m_per_s": 1.01, "coupling_weighted_logarithmic_mean_phonon_energy_meV": 18, "coupling_weighted_root_mean_square_phonon_energy_meV": 22, "lambda_times_mean_square_phonon_energy_meV2": 86, "phonon_energy_below_which_half_of_lambda_lies_meV": 18, "highest_phonon_energy_meV": 40}, "structure": {"cell": {"a": 7.222}, "sites": [["Cu", "4a", 0, 0, 0], ["Cu", "24d", 0, 0.25, 0.25], ["Al", "4b", 0.5, 0.5, 0.5]], "relaxed_in": "r²SCAN", "starting_structure": "a calculated one from the Alexandria database"}, "ground_state": {"method": "r²SCAN", "program": "dft", "energy_above_hull_meV_per_atom": 9, "magnetic_order": "none"}, "notes_on_the_results": {"notes": ["With an eighth of the points on the mesh for the Fermi surface, λ comes out 3% higher. The full mesh's density of states is within 3% of the converged one. The phonons' own mesh wasn't refined. At q = (0.5, 0.5, 0.5) in the reciprocal axes of the cell that is given, where a distortion would double the primitive cell, the phonons are merely interpolated, so an instability there could be missed."]}, "run_times": {"this_property": ["r²SCAN single point, 2 runs (8 atoms): 4 s (5×5×5 k-mesh) and 8 s (1,024 k-points) on 4 vCPUs (Intel Xeon).", "r²SCAN relaxation (8 atoms, 432 k-points, 2 steps): 9 s on 4 vCPUs (Intel Xeon Platinum 8488C).", "r²SCAN DFPT electron–phonon coupling with its ground state, Boltzmann resistivity and Eliashberg equations (8 atoms, 432 k-points, 16-point q-mesh, 8,192-point fine k- and q-mesh): 52 min on 60 vCPUs (Intel Xeon).", "Together these used 52 vCPU-hours."]}}